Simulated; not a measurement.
{"formula": "SrGeVO5", "space_group": "C2/c", "property": "electronic permittivity and Born charges", "method": {"name": "HSE06 perturbation theory, with the ions held, on the structure from r²SCAN+U (U = 1 eV on V), in its magnetic order", "program": "dft", "known_error": "In our tests of HSE06 on 15 magnetic insulators, beside four in which it gave no value or didn't finish, the electronic permittivity was typically 6% from the measured one, and no crystal's mean error was much over 10%, except in two compounds of Eu, whose values were 20 and 51% too high."}, "notes": ["The indices and the reflectance, at normal incidence, hold well below the gap and above the vibrations, and the polarisability is by Clausius and Mossotti's relation. A single permittivity is a mean over directions, and the single index and the reflectance follow from the mean electronic permittivity. The principal indices are listed lowest first, and the birefringence is their spread.", "Tensors have x along a and y in the plane of a and b, and a Born tensor is that of the atom at its site's listed position, with a row for each direction of the field. An element's sites are numbered in the structure's order.", "The remaining notes are on the crystal's structure and ground state.", "r²SCAN+U can choose the wrong magnetic order, or give one to a crystal that really has none.", "A U can give moments to a compound with one d electron that really has none, as it does the metal SrVO₃, and VO₂, whose ions really pair."], "caution": "Some of these results are doubtful; see the notes after them.", "values": {"electronic_permittivity": 4.34, "refractive_index": 2.08, "principal_refractive_indices": [1.964, 1.984, 2.286], "birefringence": 0.322, "reflectance_below_the_gap": 0.123, "electronic_polarisability_Å3_per_formula_unit": 12.6, "electronic_permittivity_tensor": [[4.01, 0, -0.43], [0, 3.94, 0], [-0.43, 0, 5.07]], "born_charges_e": [{"site": "Sr", "mean": 2.52, "tensor": [[2.62, 0, 0.14], [0, 2.64, 0], [0.15, 0, 2.31]]}, {"site": "Ge", "mean": 3.64, "tensor": [[3.38, 0, 0.78], [0, 4.08, 0], [-0.15, 0, 3.46]]}, {"site": "V", "mean": 6.46, "tensor": [[5.42, -0.05, -2.2], [0.54, 4.63, 0.02], [-1.46, 1.48, 9.33]]}, {"site": "O1", "mean": -3.59, "tensor": [[-2.16, 0, 2.48], [0, -1.59, 0], [2.49, 0, -7.01]]}, {"site": "O2", "mean": -2.22, "tensor": [[-1.74, 0.16, 0.17], [0.12, -2.83, -0.64], [0.2, -0.68, -2.08]]}, {"site": "O3", "mean": -2.3, "tensor": [[-2.89, -0.77, -0.77], [-0.78, -2.04, -0.36], [-0.72, -0.45, -1.97]]}]}, "structure": {"cell": {"a": 6.762, "b": 9.075, "c": 7.069, "beta": 112.95}, "sites": [["Sr", "4e", 0, 0.3318, 0.25], ["Ge", "4e", 0, 0.6884, 0.25], ["V", "4a", 0, 0, 0], ["O", "4e", 0, 0.0521, 0.25], ["O", "8f", 0.1007, 0.2028, 0.6024], ["O", "8f", 0.194, 0.4319, 0.9171]], "relaxed_in": "r²SCAN+U (U = 1 eV on V)", "starting_structure": "a calculated one from the Alexandria database"}, "ground_state": {"method": "r²SCAN+U", "program": "dft", "energy_above_hull_meV_per_atom": 1, "magnetic_order": "antiferromagnetic"}, "notes_on_the_results": {"notes": ["Where the gap without exact exchange is narrow or closed, as it is here, HSE06's electronic permittivity can be far off.", "The structure's stability wasn't tested in HSE06. In r²SCAN+U a vibration at Γ is imaginary, at 262i cm⁻¹."]}, "run_times": {"this_property": ["HSE06 single point (32 atoms, 24 k-points, spin-polarised): 20 min on 16 vCPUs (Intel Xeon).", "HSE06 DFPT permittivity and Born charges with their ground state (32 atoms, 24 k-points, further k-points of its own for the field's response, spin-polarised): 22 min on 32 vCPUs (Intel Xeon).", "Together these used 17 vCPU-hours."]}}